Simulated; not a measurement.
{"formula": "La2Si", "space_group": "P-62m", "property": "electric field gradients and quadrupole couplings", "method": {"name": "r²SCAN", "program": "dft", "known_error": "These runs use the DFT code's usual PAW data, as the ground state did."}, "notes": ["The gradients are for atoms at rest. Vzz is the tensor's principal value of largest size. A coupling is the size of eQVzz/h, for the isotope's tabulated quadrupole moment Q (Stone, IAEA, INDC(NDS)-0833, 2021). A site's number counts its element's sites in the structure's order."], "caution": "Some of these results are doubtful; see the notes after them.", "structure": {"cell": {"a": 8.306, "c": 4.434}, "sites": [["La", "3f", 0.4172, 0, 0], ["La", "3g", 0.7374, 0, 0.5], ["Si", "1a", 0, 0, 0], ["Si", "2d", "1/3", "2/3", 0.5]], "relaxed_in": "r²SCAN", "starting_structure": "a calculated one from the Alexandria database"}, "values": {"sites": {"La1": {"Vzz_1e21_V_per_m2": 16.2, "asymmetry": 0.52, "Vzz_axis": "at right angles to c (towards a neighbouring Si)", "isotope": "139La", "quadrupole_coupling_size_MHz": 80.6, "highest_NQR_line_MHz": 16.8}, "La2": {"Vzz_1e21_V_per_m2": -5.15, "asymmetry": 0.97, "isotope": "139La", "quadrupole_coupling_size_MHz": 25.7, "highest_NQR_line_MHz": 4.95}, "Si1": {"Vzz_1e21_V_per_m2": -1.95, "asymmetry": 0.07}, "Si2": {"Vzz_1e21_V_per_m2": 1.39, "asymmetry": 0.12}}}, "ground_state": {"method": "r²SCAN", "program": "dft", "energy_above_hull_meV_per_atom": 6, "magnetic_order": "antiferromagnetic", "kind_of_order_is_decided_in_this_method": false}, "notes_on_the_results": {"notes": ["At Si1 and Si2, a coarser mesh of k-points may change the gradient by up to a quarter, or by 0.04 × 10²¹ V/m² where it is small.", "The gradients are those of the magnetic state, whose order, uneven filling of the orbitals or slight distortion can give a site a gradient or an asymmetry that the structure's symmetry forbids. Where it makes a site's atoms differ, the largest is given. Vzz runs from +15.2 to +16.2 at La1 and from ±4.80 to 5.15 at La2. An NQR line leaves out the hyperfine field of that order, which would split it.", "Where the asymmetry is near 1, Vzz's sign and axis say little.", "The remaining notes are on the crystal's structure and ground state.", "DFT often gives a metal weak moments that the real one lacks, so this one's may not be real.", "In its magnetic order, a distortion shifts atoms by up to 0.02 Å, which is averaged out in the structure that is given."]}, "run_times": {"this_property": ["r²SCAN single point with electric field gradients (18 atoms, 336 k-points, spin-polarised): 7.1 min on 16 vCPUs (Intel Xeon).", "r²SCAN single point with electric field gradients on a coarser k-mesh as a check (18 atoms, 180 k-points, spin-polarised): 23 min on 4 vCPUs (Intel Xeon).", "Together these used 3.4 vCPU-hours."]}}